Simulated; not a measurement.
{"formula": "TlCuPaSe3", "space_group": "Cmcm", "property": "electric field gradients and quadrupole couplings", "method": {"name": "r²SCAN+rVV10", "program": "dft", "known_error": "In our tests on 74 crystals, none a known magnet or with a U, 83 quadrupole couplings lay typically 10% from the measured ones, but small ones can be far off, and in four salts with nearly degenerate d orbitals Fe's Mössbauer splittings were mostly 1.6 to 3 times too large."}, "notes": ["The gradients are for atoms at rest. Vzz is the tensor's principal value of largest size. A coupling is the size of eQVzz/h, for the isotope's tabulated quadrupole moment Q (Stone, IAEA, INDC(NDS)-0833, 2021). A site's number counts its element's sites in the structure's order.", "Spin–orbit coupling is left out, which can move the gradients at and beside Tl and Pa. In our tests it moved some heavy elements' by next to nothing, and Bi's in Bi₂Se₃ by over half.", "We haven't compared a gradient at Tl with measurement, so the known error doesn't cover it.", "The gradients are those of the magnetic state, whose order, uneven filling of the orbitals or slight distortion can give a site a gradient or an asymmetry that the structure's symmetry forbids. Where it makes a site's atoms differ, the largest is given. An NQR line leaves out the hyperfine field of that order, which would split it.", "The remaining notes are on the crystal's structure and ground state.", "Few compounds of Pa have been made, so a missing competing phase is likelier than usual.", "A partly filled 5f shell has several states in r²SCAN, and a calculation can end in one that is up to 0.1 eV per atom above the lowest, with another gap and another ranking of the magnetic orders.", "r²SCAN puts the filled 5f levels of protactinium too high and the empty ones too low, so the real gap may be much wider than r²SCAN's.", "With spin–orbit coupling a gap in r²SCAN+rVV10 is usually too narrow, so it needn't be nearer the real one than the gap without.", "r²SCAN+rVV10 can choose the wrong magnetic order, or give one to a crystal that really has none."], "caution": "Some of these results are doubtful; see the notes after them.", "structure": {"cell": {"a": 4.121, "b": 14.244, "c": 10.742}, "sites": [["Tl", "4c", 0, 0.2518, 0.25], ["Cu", "4c", 0, 0.535, 0.25], ["Pa", "4a", 0, 0, 0], ["Se", "4c", 0, 0.9342, 0.25], ["Se", "8f", 0, 0.3682, 0.5629]], "relaxed_in": "r²SCAN+rVV10", "starting_structure": "a calculated one from the Open Quantum Materials Database"}, "values": {"sites": {"Tl": {"Vzz_1e21_V_per_m2": 3.31, "asymmetry": 0.02}, "Cu": {"Vzz_1e21_V_per_m2": 0.33, "asymmetry": 0.7, "Vzz_axis": "along b", "isotope": "63Cu", "quadrupole_coupling_size_MHz": 1.77, "highest_NQR_line_MHz": 0.956}, "Pa": {"Vzz_1e21_V_per_m2": null}, "Se1": {"Vzz_1e21_V_per_m2": -10.8, "asymmetry": 0.83}, "Se2": {"Vzz_1e21_V_per_m2": 10.3, "asymmetry": 0.28}}}, "ground_state": {"method": "r²SCAN+rVV10", "program": "dft", "energy_above_hull_meV_per_atom": 0, "magnetic_order": "antiferromagnetic"}, "notes_on_the_results": {"notes": ["In 10²¹ V/m², Vzz comes out as +6.59 (asymmetry 0.85) at Pa. That isn't given as a value, since the f shell may be partly filled, and this calculation can't be relied on for which of its orbitals are filled.", "By Löwdin's projections, Cu's d orbitals hold 9.77 electrons, and dxy + dx²−y² − (dxz + dyz)/2 − dz² is −0.02, with z along the axis of Vzz. These counts move charge from anions to cations, so they compare only between sites with like neighbours, and to about 0.03 electron. A positive imbalance makes Vzz more positive, but uneven p orbitals, which aren't counted, often outweigh it.", "Where the asymmetry is near 1, Vzz's sign and axis say little.", "The remaining notes are on the crystal's structure and ground state.", "The ground state's moments on protactinium are the spins alone, without the orbital moments that spin–orbit coupling brings. The real moments on protactinium, and their order, may be quite different, or they may vanish.", "Against the structure on which the magnetic orders were first compared, the lowest one's relaxation strains the crystal by up to 3.0%.", "The ground state's band edges weren't searched for again with spin–orbit coupling, so its gap with that may be too wide."]}, "run_times": {"this_property": ["r²SCAN+rVV10 single point with electric field gradients (24 atoms, 72 k-points, spin-polarised): 4.3 min on 16 vCPUs (Intel Xeon).", "r²SCAN+rVV10 single point (24 atoms, 72 k-points, spin-polarised): 4.5 min on 16 vCPUs (Intel Xeon).", "Together these used 2.3 vCPU-hours."]}}